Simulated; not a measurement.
{"formula": "HfZrPt4Zn2", "space_group": "P4/mmm", "property": "relaxed structure and formation energy", "method": {"name": "r²SCAN", "program": "our DFT code", "known_error": "On alloys and other crystals with few anions or none in our tests, it missed measured formation enthalpies by 0.05 eV per atom and volumes by 1.5% on average. Its competing phases and elements may have used any of our builds. Put on one zero, their energies agreed within 0.13 meV per atom in nine of ten, but about one magnetic run in fifty ended in another state."}, "notes": ["The values with spin–orbit coupling rest on a further run, with no atom moved. All the others leave it out. In our tests on six compounds, our DFT code and VASP differed by 0.01 eV per atom on average in the coupling's effect on the formation energy.", "The hull is built from a list of measured and predicted phases of these elements, in the same method. Most of those were relaxed by a learned potential and then loosely by DFT, which in a few left the potential's cell as it was.", "In our tests the cohesive energies of 22 transition metals missed by 0.4 eV per atom on average, and a compound carries its elements' errors in proportion.", "The states at the Fermi level are averaged over about 0.1 eV.", "A label such as Zn1 counts that element's sites, in the structure's order.", "The formation energy is relative to hcp Hf, ω-Zr (lower in r²SCAN than its usual form), fcc Pt and hcp Zn.", "Our list of phases has no other structure of this formula, so none was compared."], "caution": "Some of these results are doubtful; see the notes after them.", "structure": {"cell": {"a": 4.065, "c": 7.755}, "sites": [["Hf", "1a", 0, 0, 0], ["Zr", "1d", 0.5, 0.5, 0.5], ["Pt", "4i", 0, 0.5, 0.2471], ["Zn", "1b", 0, 0, 0.5], ["Zn", "1c", 0.5, 0.5, 0]], "relaxed_in": "r²SCAN", "before_relaxation": {"source": "a calculated one from the Open Quantum Materials Database", "space_group": "P4/mmm", "cell": {"a": 4.56, "c": 6.464}, "sites": [["Hf", "1a", 0, 0, 0], ["Zr", "1d", 0.5, 0.5, 0.5], ["Pt", "4i", 0, 0.5, 0.2468], ["Zn", "1b", 0, 0, 0.5], ["Zn", "1c", 0.5, 0.5, 0]]}}, "values": {"formation_energy_eV_per_atom": -0.959, "energy_above_hull_meV_per_atom": 25, "cohesive_energy_eV_per_atom": 5.67, "band_gap_eV": 0.0, "states_at_fermi_level_per_eV_per_atom": 0.12, "unenhanced_sommerfeld_coefficient_mJ_per_K2_per_mol_of_atoms": 0.29, "density_g_per_cm3": 15.3, "volume_Å3_per_atom": 16.02, "magnetic_order": "none", "formation_energy_with_spin_orbit_eV_per_atom": -0.943, "band_gap_with_spin_orbit_eV": 0.0, "states_at_fermi_level_with_spin_orbit_per_eV_per_atom": 0.06, "dimensions_of_bonding": 3, "is_polar": false, "nearest_neighbours_Å": {"Hf–Pt": 2.79, "Pt–Zn": 2.79, "Zr–Pt": 2.82}, "neighbours": {"Hf": "8 Pt at 2.79 Å and 4 Zn at 2.87 Å [cuboctahedron]", "Zr": "8 Pt at 2.82 Å and 4 Zn at 2.87 Å [cuboctahedron]", "Pt": "2 Hf at 2.79 Å, 4 Zn (2 at 2.79 and 2 at 2.82 Å), 2 Zr at 2.82 Å and 4 Pt at 2.87 Å [cuboctahedron]", "Zn1": "8 Pt at 2.82 Å and 4 Zr at 2.87 Å [cuboctahedron]", "Zn2": "8 Pt at 2.79 Å and 4 Hf at 2.87 Å [cuboctahedron]"}, "lowest_mixture_of_other_formulas": [{"formula": "HfPt2Zn", "space_group": "Pmmn", "share_of_atoms": 0.5, "formation_energy_eV_per_atom": -0.991, "structure_is_from": "OQMD"}, {"formula": "ZrPt2Zn", "space_group": "Pmmn", "share_of_atoms": 0.5, "formation_energy_eV_per_atom": -0.978, "structure_is_from": "OQMD"}], "energy_above_that_mixture_meV_per_atom": 25}, "notes_on_the_results": {"notes": ["DFT reaches this structure both by itself and after a learned potential has taken the relaxation's first steps. No distortion of lower symmetry was looked for, except any that an order of spins or orbitals brings, so the crystal may be unstable against one.", "The crystal's relaxation moved far from the starting structure.", "No lower state came from starting with parallel or opposed spins.", "It has no gap, as the valence and conduction bands overlap, by at least 0.40 eV.", "With spin–orbit coupling it has no gap, as the valence and conduction bands overlap by at least 0.30 eV. Without it there is none, as they overlap by at least 0.40 eV. The two overlaps come from different k-points, so a change in them needn't all be the coupling's."]}, "run_times": {"relaxation_and_ground_state": ["The learned potential PET-MAD, first guess at the structure, which DFT may not use (8 atoms): 16 s on 4 vCPUs (AMD EPYC).", "Our DFT code, r²SCAN single point, 11 runs: from 8 s (8 atoms, 288 k-points, light settings) to 27 s (16 atoms, 144 k-points, spin-polarised, light settings) on 4 vCPUs (AMD EPYC), summing to 2.7 min.", "Our DFT code, r²SCAN single point (16 atoms, 144 k-points, spin-polarised, light settings): 8 s on 16 vCPUs (AMD EPYC).", "Our DFT code, r²SCAN relaxation, 4 runs (8 atoms): from 11 s (108 k-points, 4 steps) to 48 s (256 k-points, 14 steps) on 4 vCPUs (AMD EPYC), summing to 89 s.", "Our DFT code, r²SCAN relaxation (8 atoms, 720 k-points, 4 steps): 9 s on 16 vCPUs (AMD EPYC).", "Our DFT code, r²SCAN single point with band energies, 3 runs (8 atoms, 384 k-points): from 10 s (bands at 17 k-points) to 16 s (bands at 160 k-points) on 4 vCPUs (AMD EPYC), summing to 39 s.", "Our DFT code, r²SCAN single point with band energies (8 atoms, 384 k-points, bands at 516 k-points): 13 s on 16 vCPUs (AMD EPYC).", "Our DFT code, r²SCAN single point with density of states (8 atoms, 144 k-points, 1,152-point k-mesh for the density of states): 15 s on 4 vCPUs (AMD EPYC).", "Our DFT code, r²SCAN+SOC single point with density of states (8 atoms, 144 k-points, 1,152-point k-mesh for the density of states): 15 s on 16 vCPUs (AMD EPYC).", "Our DFT code, r²SCAN+SOC single point with band energies (8 atoms, 144 k-points, bands at 14 k-points): 21 s on 4 vCPUs (AMD EPYC).", "Together these used 35 vCPU-minutes."]}}